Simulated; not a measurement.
{"formula": "Rb3CeF7", "space_group": "Cm", "property": "band gap", "method": {"name": "HSE06, without phonons or spin–orbit coupling, but for the values that name the coupling", "program": "dft", "known_error": "In our three tests on gaps that end in an empty f level, HSE06 without spin–orbit coupling lay 0 to 1.1 eV above the measured optical gap."}, "notes": ["The change that spin–orbit coupling makes to the gap is from HSE06 made self-consistent with it.", "Coordinates of k are in the reciprocal axes of the conventional cell."], "structure": {"cell": {"a": 9.018, "b": 8.588, "c": 7.345, "beta": 124.54}, "sites": [["Rb", "2a", 0, 0, 0], ["Rb", "4b", 0.0035, 0.2648, 0.5138], ["Ce", "2a", 0.4556, 0, 0.9792], ["F", "2a", 0.1523, 0, 0.7618], ["F", "2a", 0.366, 0, 0.2068], ["F", "2a", 0.6357, 0, 0.8621], ["F", "4b", 0.1308, 0.3197, 0.2251], ["F", "4b", 0.3726, 0.2152, 0.7746]], "relaxed_in": "r²SCAN", "starting_structure": "a calculated one from the Alexandria database"}, "values": {"band_gap_eV": 5.18, "gap_type": "direct", "valence_top_at": "zone-boundary point k = (0, 0, 0.5)", "conduction_bottom_at": "zone-boundary point k = (0, 0, 0.5)", "least_direct_gap_eV": 5.18, "band_gap_with_spin_orbit_eV": 5.06, "least_direct_gap_with_spin_orbit_eV": 5.06}, "ground_state": {"method": "r²SCAN", "program": "dft", "energy_above_hull_meV_per_atom": 6, "band_gap_eV": 3.34, "magnetic_order": "none"}, "notes_on_the_results": {"notes": ["The conduction bands are as low at the zone-boundary point k = (0.5, 0.5, 0), to within 0.01 eV."]}, "run_times": {"this_property": ["HSE06 single point with band energies (11 atoms, 3×3×3 k-mesh, bands at 7 k-points): 71 s on 16 vCPUs (Intel Xeon).", "r²SCAN+SOC single point with band energies (11 atoms, 32 k-points, with a search for the band edges over many further k-points): 11 s on 16 vCPUs (AMD EPYC).", "HSE06+SOC single point with band energies (11 atoms, 3×3×3 k-mesh, bands at 3 k-points): 3.0 min on 16 vCPUs (AMD EPYC).", "Together these used 69 vCPU-minutes."]}}